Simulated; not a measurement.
{"formula": "CuAu8Ga2", "space_group": "C2/m", "property": "relaxed structure and formation energy", "method": {"name": "r²SCAN", "program": "dft", "known_error": "On alloys and other crystals with few anions or none in our tests, it missed measured formation enthalpies by 0.05 eV per atom and volumes by 1.5% on average. Its competing phases and elements may have used any of our builds. Put on one zero, their energies agreed within 0.13 meV per atom in nine of ten, but about one magnetic run in fifty ended in another state."}, "notes": ["A learned potential took the relaxation's first steps, and DFT finished it. No distortion of lower symmetry was looked for, except any that an order of spins or orbitals brings, so the crystal may be unstable against one.", "The values with spin–orbit coupling rest on a further run, with no atom moved. All the others leave it out.", "The hull is built from a list of measured and predicted phases of these elements, in the same method. Most of those were relaxed by a learned potential and then loosely by DFT, which in a few left the potential's cell as it was.", "In our tests the cohesive energies of 22 transition metals missed by 0.4 eV per atom on average, and a compound carries its elements' errors in proportion.", "The states at the Fermi level are averaged over about 0.1 eV.", "A label such as Au1 counts that element's sites, in the structure's order.", "The formation energy is relative to fcc Cu, fcc Au and α-Ga.", "Our list of phases has no other structure of this formula, so none was compared."], "values": {"formation_energy_eV_per_atom": -0.051, "energy_above_hull_meV_per_atom": 46, "cohesive_energy_eV_per_atom": 3.41, "band_gap_eV": 0.0, "states_at_fermi_level_per_eV_per_atom": 0.26, "unenhanced_sommerfeld_coefficient_mJ_per_K2_per_mol_of_atoms": 0.62, "density_g_per_cm3": 14.91, "volume_Å3_per_atom": 18.01, "magnetic_order": "none", "formation_energy_with_spin_orbit_eV_per_atom": -0.054, "band_gap_with_spin_orbit_eV": 0.0, "states_at_fermi_level_with_spin_orbit_per_eV_per_atom": 0.27, "dimensions_of_bonding": 3, "is_polar": false, "nearest_neighbours_Å": {"Au–Ga": 2.54, "Cu–Au": 2.6, "Cu–Ga": 2.6}, "neighbours": {"Cu": "4 Ga (2 at 2.60 and 2 at 2.98 Å) and 6 Au (4 at 2.60 and 2 at 2.62 Å)", "Au1": "2 Ga at 2.54 and 2.65 Å, 1 Cu at 2.62 Å and 6 Au at 2.80 to 2.95 Å", "Au2": "1 Ga at 2.68 Å and 8 Au at 2.80 to 2.98 Å", "Au3": "1 Cu at 2.60 Å, 1 Ga at 2.61 Å and 8 Au at 2.84 to 2.98 Å", "Ga": "5 Au at 2.54 to 2.68 Å, 2 Cu at 2.60 and 2.98 Å and 1 Ga at 3.05 Å"}, "lowest_mixture_of_other_formulas": [{"formula": "Au3Ga2", "space_group": "Pnma", "share_of_atoms": 0.455, "formation_energy_eV_per_atom": -0.187, "structure_is_from": "Alexandria"}, {"formula": "CuAu2", "space_group": "I4/mmm", "share_of_atoms": 0.273, "formation_energy_eV_per_atom": -0.046, "structure_is_from": "Alexandria"}, {"formula": "Au", "share_of_atoms": 0.273}], "energy_above_that_mixture_meV_per_atom": 46}, "structure": {"cell": {"a": 12.223, "b": 7.117, "c": 4.689, "beta": 103.7}, "sites": [["Cu", "2a", 0, 0, 0], ["Au", "4i", 0.2198, 0, 0.0996], ["Au", "4i", 0.3521, 0, 0.6746], ["Au", "8j", 0.0723, 0.2988, 0.7853], ["Ga", "4i", 0.1268, 0, 0.5291]], "relaxed_in": "r²SCAN", "before_relaxation": {"source": "a calculated one from the Alexandria database", "space_group": "C2/m", "cell": {"a": 12.204, "b": 7.261, "c": 4.787, "beta": 103.38}, "sites": [["Cu", "2a", 0, 0, 0], ["Au", "4i", 0.2207, 0, 0.0974], ["Au", "4i", 0.3542, 0, 0.6735], ["Au", "8j", 0.0722, 0.2978, 0.7857], ["Ga", "4i", 0.1267, 0, 0.5282]]}}, "notes_on_the_results": {"notes": ["No lower state came from starting with parallel spins."]}, "run_times": {"relaxation_and_ground_state": ["The learned potential PET-MAD, first guess at the structure, which DFT may not use (11 atoms): 19 s on 4 vCPUs (AMD EPYC).", "r²SCAN single point, 2 runs (11 atoms): 10 s (175 k-points, light settings) and 23 s (50 k-points, spin-polarised) on 4 vCPUs.", "r²SCAN single point, 3 runs (11 atoms): from 7 s to 13 s (both of those: 175 k-points, spin-polarised, light settings) on 16 vCPUs, summing to 31 s.", "r²SCAN relaxation, 2 runs (11 atoms): 10 s (189 k-points, 6 steps) and 16 s (480 k-points, 5 steps) on 16 vCPUs (AMD EPYC).", "r²SCAN single point with band energies (11 atoms, 224 k-points, bands at 348 k-points): 69 s on 16 vCPUs (Intel Xeon).", "r²SCAN single point with density of states (11 atoms, 105 k-points, 840-point k-mesh for the density of states): 12 s on 16 vCPUs (AMD EPYC).", "r²SCAN+SOC single point with density of states (11 atoms, 105 k-points, 840-point k-mesh for the density of states): 37 s on 16 vCPUs (AMD EPYC).", "Together these used 50 vCPU-minutes."]}}